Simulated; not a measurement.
{"formula": "SrPt3P", "space_group": "P4/nmm", "property": "optical response and colour of a metal", "method": {"name": "r²SCAN", "program": "dft", "known_error": "In our tests on 21 metals, its reflectance near 633 nm missed the measured one by 4 percentage points in the median, but by 19 to 28 in copper, TiN and AuAl₂, and in an earlier test by 38 in VN."}, "notes": ["The spectrum is that of independent particles, without local fields or spin–orbit coupling. The free electrons' damping isn't calculated, but taken as 0.1 eV. The transitions between bands are smeared by 0.1 eV, and their lifetimes, which would smooth peaks and dips, are left out.", "A reflectance is a flat surface's at normal incidence, and the colour is that of its mirror reflection in daylight. They and ε are means over polarisations. The film is free-standing and has that mean ε, and the sunlight is AM1.5G. The sphere is far smaller than the wavelength, and a value for a range is a mean over photon energy.", "The lowest plasmon is taken as the first energy at which ε₁ rises through zero with an ε₂ under 2, or under 5 if that zero is sharp. The strongest peak of energy loss can lie far higher. Over 8 eV ε₁ often grazes zero, so the plasmon can be many eV wide, and another zero could have counted. Its energy hasn't been tested against measurement."], "structure": {"origin_choice": 2, "cell": {"a": 5.834, "c": 5.416}, "sites": [["Sr", "2a", 0.75, 0.25, 0], ["Pt", "2c", 0.25, 0.25, 0.1367], ["Pt", "4e", 0, 0, 0.5], ["P", "2c", 0.25, 0.25, 0.724]], "relaxed_in": "r²SCAN", "starting_structure": "a calculated one from the Materials Cloud three-dimensional crystals database, as copied in the data set Massive Atomic Diversity"}, "values": {"unscreened_plasma_energy_of_free_electrons_eV": 3.66, "least_unscreened_plasma_energy_over_polarisations_eV": 3.45, "polarisation_of_plasmon_and_onset": "along c", "lowest_plasmon_eV": 13.03, "interband_onset_eV": null, "reflectance_percent": {"450 nm": 52, "550 nm": 56, "633 nm": 55, "650 nm": 55}, "permittivity_at_633_nm": {"ε1": 1.5, "ε2": 24}, "interband_ε2": {"0.5 eV": 19, "0.75 eV": 31, "1 eV": 29, "1.25 eV": 26, "1.5 eV": 24, "2 eV": 23, "3 eV": 11, "5 eV": 5.1}, "colour_CIELAB": {"L*": 79, "a*": -3, "b*": 3, "C*": 4}, "sunlight_absorbed_by_an_opaque_piece_percent": 45, "daylight_through_a_10_nm_film_percent": 21, "width_of_hyperbolic_range_eV": 0.0, "absorption_of_a_small_sphere_in_water_um2_per_um3": {"400 to 700 nm": 16, "700 to 1350 nm": 4.9}, "mean_interband_ε2_from_800_to_2500_nm": 27}, "ground_state": {"method": "r²SCAN", "program": "dft", "energy_above_hull_meV_per_atom": 0, "magnetic_order": "none"}, "notes_on_the_results": {"notes": ["The DFT code found the electrons' ground state again for the spectrum, with its own PAW datasets, at the structure that an earlier build had relaxed. The spectrum's ε₁ includes, at each photon energy, the part from the empty bands above those that are summed, and from the atoms' cores where their datasets allow that.", "The free electrons' plasma energy is 3.66 eV (3.5 across c and 4.0 along c). The plasmon is given for light polarised along c, where the crystal conducts best. That polarisation's ε₁ first rises through zero at 0.59 eV, but with an ε₂ of 21 that is too damped to count as a plasmon. The lowest zero that is sharp, or has little loss, is the plasmon at 13.03 eV.", "Up to 8 eV, the mean ε₂ of the transitions between bands has a local peak of 31 at 0.8 eV. For light polarised along c, the ε₂ of the transitions between bands is already over 1 at 0.3 eV, the lowest energy that is looked at, so no onset is given. A clear window, in which it stays under 1 just above the plasmon, is looked for only where the plasmon lies under 5 eV.", "At 633 nm, by axis, ε is 2.9 + 22i across c and −1.4 + 27i along c. Depending on the polarisation, it reflects 53% across c and 59% along c, a contrast of 6 points.", "The absorption of a small sphere of it in water has no strong, clear peak between 0.5 and 5 eV, but rises to 68 μm² per μm³ by 5 eV. The sphere's plasmon needs ε₁ near −3.5 and a small ε₂.", "From 4.25 eV to 5.18 eV, ε₁ is negative for one polarisation and positive for another, and that is the widest of several such stretches. But to count as hyperbolic it has to be larger in size than ε₂ in both, and no such range is 0.05 eV wide. Within that stretch it comes nearest at 4.76 eV, where ε is −0.70 + 5.7i across c and 1.1 + 5.3i along c.", "ε₁ only grazes zero at the plasmon of 13.03 eV, so a small change in ε₁ would remove that crossing. At energies just above the plasmon it stays under 0.03, and it turns negative again at 13.16 eV. Its widest positive stretch after that is from 13.86 eV to the spectrum's end, at 24.00 eV."]}, "run_times": {"this_property": ["r²SCAN single point with independent-particle optics (10 atoms, 320 k-points, 95 empty bands, k·p interpolation between 80 of the k-points): 34 s on 16 vCPUs (Intel Xeon)."]}}